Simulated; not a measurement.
{"molecule": "HfCl(NMe2)2", "what": "The cross section and rate for the ionisation of chlorobis(dimethylamido)hafnium by electrons, with its polarisability, in the gas", "formula": "C4H12ClHfN2", "ligands": {"NMe2": "dimethylamido"}, "about": "Each species is calculated as one molecule in vacuum, in its lowest form found. Molecules are chosen to fill series, and some have never been made.", "series": ["The ions of MCl(NMe2)2, in the gas", "The ions of Hf(NMe2)2X, in the gas", "The ions of HfClX2, in the gas", "The ions of HfClₙ(NMe2)2, in the gas", "The ions of HfCl₃₋ₙ(NMe2)ₙ, in the gas", "The ions of HfCl(NMe2)ₙ, in the gas"], "method": {"structure": "The lowest form found of the neutral, a doublet, from starts that the learned potential OrbMol-v2 proposed. It was relaxed in ωB97X-D3(BJ), in PySCF.", "cross_section": "The binary-encounter-Bethe (BEB) model of Kim and Rudd (Phys. Rev. A 50, 3954), a formula with no fitted constant, on the binding and kinetic energies of Hartree–Fock orbitals from PySCF 2.15.1. Those are in def2-TZVP. The level with the largest share (100%) of the orbital that ωB97X-D3(BJ)'s ion lacks is moved to ωB97M-V's vertical ionisation energy, as is any that lies above that, and the others keep Hartree–Fock's energies, which are often too deep. The rates depend strongly on those levels, so they're rougher than the peak. It's the total over all the ions that a collision gives, but leaves out excitation followed by autoionisation. Orbitals of like energies are listed together. Atoms beyond Ne have that basis uncontracted, and SBKJC core potentials, after Huo and Kim (Chem. Phys. Lett. 319, 576). Ionisation from those cores is left out.", "on_G₀W₀'s_levels": "The same sum, on ωB97X-D3(BJ)'s orbitals in that basis, with their binding energies from PySCF's G₀W₀ (density-fitted, by analytic continuation), and with no level moved. Each estimates a band of the photoelectron spectrum, without spin–orbit coupling, though beyond about 20 eV a real band often breaks up into satellites. Levels that DFT puts deeper than 40 eV only keep DFT's energies, and are marked so. A level's make-up is Löwdin's, in the free atoms' orbitals. Each spin has levels of its own, which only roughly stand for the ion's multiplets.", "dipole_and_polarisability": "ωB97M-V without its VV10 term, in PySCF, with all electrons in x2c-TZVPPall and diffuse functions. The polarisability is the electronic part alone, from the dipole in small static fields."}, "checks_against_measurements": ["On 1 measured peak cross section of a transition metal's compound, BEB on Hartree–Fock's levels is off by 0.30 Å² (2.0%), but that is too few to judge. BEB on G₀W₀'s levels is off by 9.7%.", "The rates, and the cross sections away from the peak, aren't checked.", "On 23 measured first photoelectron bands of transition metals' compounds (mostly closed shells), G₀W₀ is off by a mean of 0.25 eV (2.6%) and at most 0.7 eV, which passes the limit of 5% that was set beforehand. Their deeper levels aren't checked.", "On 16 measured polarisabilities (of hydrides, halides, three metallocenes and OsO4), ωB97M-V is off by a mean of 0.31 Å³ (3.6%), which passes the limit of 6% that was set beforehand, as do its trends. It had no case like this one, so this counts as unchecked."], "vertical_ionisation_energy_eV": {"ωB97M-V": 6.15, "PBE0-D3(BJ)": 6.17, "r²SCAN-D4": 6.22, "B2GP-PLYP-D3(BJ)": 6.08}, "Hartree–Fock_orbitals_[binding_eV,kinetic_eV,electrons]": [[7.2, 23.5, 1, "moved to the ionisation energy"], [9.4, 37.7, 1], [9.7, 38.8, 2], [9.9, 39.3, 1], [11.8, 29.5, 2], [12.1, 21.9, 2], [12.6, 38.3, 2], [12.9, 35.7, 2], [13.3, 27.8, 2], [14.0, 33.7, 2], [14.3, 32.8, 2], [14.8, 27.4, 4], [16.5, 33.9, 4], [16.9, 26.2, 4], [17.0, 29.2, 2], [17.6, 28.0, 2], [22.6, 40.0, 4], [26.0, 36.7, 4], [28.3, 15.5, 2], [32.1, 47.1, 4], [43.4, 44.4, 1], [44.7, 42.6, 5], [81.0, 33.0, 2], [306.3, 436.0, 8], [422.7, 601.9, 4]], "BEB_cross_section_Å²": {"8 eV": 0.478, "10 eV": 1.02, "12 eV": 1.92, "15 eV": 4.13, "20 eV": 8.97, "30 eV": 16.0, "50 eV": 21.7, "70 eV": 22.9, "100 eV": 22.2, "200 eV": 17.6, "500 eV": 10.3, "1000 eV": 6.22}, "its_peak": {"eV": 73, "Å²": 22.9}, "BEB_rate_coefficient_for_Maxwellian_electrons_m³_per_s": {"kT = 2 eV": {"value": 1.4e-15, "with_the_methods'_highest_and_lowest_ionisation_energies": [1.4e-15, 1.5e-15]}, "kT = 3 eV": {"value": 7.3e-15, "with_the_methods'_highest_and_lowest_ionisation_energies": [7.2e-15, 7.5e-15]}, "kT = 5 eV": {"value": 3.7e-14, "with_the_methods'_highest_and_lowest_ionisation_energies": [3.6e-14, 3.7e-14]}, "kT = 10 eV": {"value": 1.7e-13, "with_the_methods'_highest_and_lowest_ionisation_energies": [1.7e-13, 1.7e-13]}}, "on_G₀W₀'s_levels": {"G₀W₀_levels_[binding_eV,kinetic_eV,electrons,make-up]": [[6.2, 23.4, 1, "64% Hf 5d, 33% Hf 6s"], [8.6, 39.8, 2, "68% N 2p"], [8.9, 39.2, 2, "60% N 2p"], [10.9, 31.7, 2, "66% Cl 3p"], [11.4, 22.2, 2, "92% Cl 3p"], [11.5, 40.2, 2, "38% N 2p"], [11.9, 35.5, 2, "25% N 2p, 24% Cl 3p"], [12.4, 27.5, 2, "65% Cl 3p"], [13.2, 34.0, 2, "49% C 2p, 30% H 1s"], [13.5, 33.0, 2, "50% C 2p, 32% H 1s"], [14.0, 28.1, 4, "59% C 2p, 38% H 1s"], [15.3, 35.1, 4, "47% C 2p, 29% N 2p"], [15.6, 26.4, 4, "52% C 2p, 25% H 1s"], [15.7, 29.7, 2, "50% C 2p, 25% H 1s"], [16.2, 28.0, 2, "46% C 2p, 22% H 1s"], [20.1, 41.0, 4, "32% H 1s, 22% C 2s"], [23.1, 37.9, 4, "48% C 2s, 31% H 1s"], [23.7, 15.6, 2, "90% Cl 3s"], [27.3, 47.7, 4, "42% N 2s, 26% C 2s"], [39.2, 44.0, 1, "100% Hf 5p"], [40.6, 42.7, 5, "97% Hf 5p", "DFT's"], [72.6, 33.5, 2, "98% Hf 5s", "DFT's"], [280.3, 435.5, 8, "99% C 1s", "DFT's"], [391.7, 601.4, 4, "100% N 1s", "DFT's"]], "BEB_cross_section_Å²": {"8 eV": 0.453, "10 eV": 1.29, "12 eV": 2.52, "15 eV": 5.46, "20 eV": 11.2, "30 eV": 19.0, "50 eV": 25.0, "70 eV": 26.1, "100 eV": 25.1, "200 eV": 19.6, "500 eV": 11.4, "1000 eV": 6.85}, "its_peak": {"eV": 70, "Å²": 26.1}, "BEB_rate_coefficient_for_Maxwellian_electrons_m³_per_s": {"kT = 2 eV": 1.7e-15, "kT = 3 eV": 9.1e-15, "kT = 5 eV": 4.5e-14, "kT = 10 eV": 2e-13}, "agreement": "Its first level, at 6.22 eV, is 1% above ωB97M-V's vertical ionisation energy. Its peak is 14% above that on Hartree–Fock's levels, and its rate at kT = 3 eV is 24% above theirs."}, "in_ωB97M-V": {"dipole_moment_D": 3.0, "mean_polarisability_Å³": 20.2}, "atoms_in_ωB97X-D3(BJ)_Å": "Hf 0.000 0.000 0.000; Cl -2.112 -0.661 0.892; C 2.074 2.379 0.147; N 0.887 1.699 0.625; C 0.245 2.391 1.733; H 1.842 3.404 -0.199; H 2.846 2.458 0.937; H 2.519 1.838 -0.703; H -0.656 1.845 2.065; H 0.918 2.478 2.607; H -0.076 3.411 1.447; C 0.180 -2.290 -1.869; N 0.923 -1.135 -1.388; C 2.230 -1.010 -1.999; H -0.806 -2.354 -1.375; H -0.002 -2.233 -2.959; H 0.715 -3.236 -1.661; H 2.158 -0.882 -3.096; H 2.769 -0.138 -1.595; H 2.855 -1.903 -1.806", "run_times": ["ωB97X-D3(BJ) relaxations of a neutral species, with its vibrations, and its single points in four functionals and with spin–orbit coupling, and its ions at that structure, its Hartree–Fock orbitals and its dipole in small fields, in PySCF (20 atoms): 1,704 s on 8 vCPUs (AMD EPYC).", "ωB97X-D3(BJ) single points of a neutral and its cation, with the neutral's Hartree–Fock orbitals and G0W0 levels, in PySCF (20 atoms): 211 s on 8 vCPUs (AMD EPYC)."]}